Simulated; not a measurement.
{"formula": "Na5USe5", "space_group": "C2/m", "property": "orbital make-up of the electronic states", "method": {"name": "r²SCAN+rVV10, with Löwdin's projections of the states", "program": "our DFT code", "known_error": "In our tests on 61 crystals, our DFT code and VASP agreed within 0.05 eV on a centre and 1 point on a share nine times in ten, but another choice of orbitals often changes a share by 10 to 60% of itself, and typically moves a centre by 0.1 eV, or by 0.3 for an early metal's d and 0.7 for a metal's p."}, "notes": ["Our DFT code projects the states on free atoms' orbitals, made orthogonal by Löwdin's method, and our own script averages over energy, so counts and shares are approximate.", "A shell's centre is the mean energy of the middle 80% of its filled states, over all its element's atoms, and its marks are the means around their 10% and 90% points. Its count includes its share of the bonds, so a formally empty shell has one too.", "Energies are from the valence-band top, and states are counted down to −12 eV, or −17 for U 6d and Se 4p. A shell may have gaps between its marks, so its centre is a mean and needn't be a level. Weight in a distant band can pull a mark far out, and the centre too.", "In reality the 5f states of U are much changed by spin–orbit coupling and by correlation, which are left out, so their figures are only a rough guide.", "The shares of the highest filled and the lowest empty state are means over any states that are degenerate with them. Those within 0.3 eV can differ, since a flatter band nearby can outweigh that state.", "The rest of the states lies in shells that aren't named, such as most elements' outer s, or in no orbital, as between the atoms. Most metals' empty p shells aren't projected on, so their neighbours' counts and shares take in part of that weight.", "The d shell of U is wide enough to take in part of the neighbours' states, so its weight in the filled states can be too high.", "These states are calculated without spin–orbit coupling, which would split Se 4p.", "The remaining notes are on the crystal's structure and ground state.", "A partly filled 5f shell has several states in r²SCAN, and a calculation can end in one that is up to 0.1 eV per atom above the lowest, with another gap and another ranking of the magnetic orders.", "The ground state's moments on uranium are the spins alone, without the orbital moments that spin–orbit coupling brings. The real moments on uranium, and their order, may be quite different, or they may vanish.", "r²SCAN puts the filled 5f levels of uranium too high and the empty ones too low, so the real gap may be much wider than r²SCAN's.", "With spin–orbit coupling a gap in r²SCAN+rVV10 is usually too narrow, so it needn't be nearer the real one than the gap without.", "r²SCAN+rVV10 can choose the wrong magnetic order, or give one to a crystal that really has none."], "caution": "The crystal's structure or ground state is in some doubt; see the notes after the results.", "structure": {"cell": {"a": 13.606, "b": 5.685, "c": 8.162, "beta": 108.36}, "sites": [["Na", "2a", 0, 0, 0], ["Na", "4i", 0.3086, 0, 0.1747], ["Na", "4i", 0.3181, 0, 0.6423], ["U", "2c", 0, 0, 0.5], ["Se", "2d", 0, 0.5, 0.5], ["Se", "4i", 0.1442, 0, 0.3312], ["Se", "4i", 0.1542, 0, 0.8146]], "relaxed_in": "r²SCAN+rVV10", "starting_structure": "a calculated one from the Open Quantum Materials Database"}, "values": {"filled_shells": {"U 6d": {"electrons_per_atom": 2.6, "centre_eV": null, "lower_mark_eV": null, "upper_mark_eV": -1.4}, "U 5f": {"electrons_per_atom": 2.9, "centre_eV": -0.59, "lower_mark_eV": -1.5, "upper_mark_eV": 0.0}, "Se 4p": {"electrons_per_atom": 4.8, "centre_eV": -1.35, "lower_mark_eV": -2.5, "upper_mark_eV": -0.3}}, "shares_within_0.3_eV_of_the_valence_band_top_percent": {"Se 4p": 69, "U 5f": 30, "the rest": 1}, "shares_within_0.3_eV_of_the_conduction_band_bottom_percent": {"U 5f": 75, "Se 4p": 20, "U 6d": 1, "the rest": 4}, "shares_of_the_highest_filled_state_percent": {"Se 4p": 97, "U 5f": 1, "the rest": 1}, "shares_of_the_lowest_empty_state_percent": {"U 5f": 81, "Se 4p": 12, "U 6d": 3, "the rest": 4}}, "ground_state": {"method": "r²SCAN+rVV10", "program": "our DFT code", "energy_above_hull_meV_per_atom": 30, "magnetic_order": "antiferromagnetic"}, "notes_on_the_results": {"notes": ["Part of U 6d lies far down, among the s bands, which pull its lower mark down to −11.5 eV, and can pull its centre too, which comes out at −3.48 eV, so neither is given as a value.", "The remaining notes are on the crystal's structure and ground state.", "The ground state's band edges weren't searched for again with spin–orbit coupling, so its gap with that may be too wide."]}, "run_times": {"this_property": ["Our DFT code, r²SCAN+rVV10 single point with density of states (22 atoms, 36 k-points, 336-point k-mesh for the density of states, spin-polarised): 5.2 min on 16 vCPUs (Intel Xeon)."]}}